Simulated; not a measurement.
{"material": "amorphous SiO₂/largely crystalline HfO₂ with an oxide layer of 50% Be and 50% Y", "family": "dipole layers between amorphous silica and largely crystalline hafnia", "design": {"dopant": "Be", "codopant": "Y", "share": 50}, "added_cations_1e14_per_cm2": {"Be": 3.63, "Y": 3.63}, "method": "Learned potentials made this structure. NEP89 quenched the two films, and PET-MAD relaxed them, and then, with every mass set to 25 u, melted the middle of the stack at 5000 K, held it at 3200 K for 4.5 ps, cooled it to 1400 K in 9 ps and then to 100 K, and relaxed it. r²SCAN at 500 eV (PAW, Γ point, dipole correction) then relaxed it for up to 12 steps, towards 0.12 eV/Å. Atoms tagged 0 stayed where the potentials put them, and those tagged 2 moved as one body. The undoped stacks' and crystalline oxides' values were calculated beforehand in the DFT code, with the same PAW files. A threshold shift is the vacuum step of a blank, which is the same stack with a layer of HfO₂, less this stack's.", "check_against_measurements": "This method missed its check: for six elements, differences between mean shifts were 0.32 V off, where 0.25 was allowed and predicting no change gives 0.44. That supports a large change's direction, and not its size. The other quantities are unchecked. No measured shift was compared for Be. Measured with Y alone, in other stacks: −0.14 V for 0.1 nm of its oxide, and −0.22 V for 0.7 nm (Zheng et al., IEEE Transactions on Electron Devices, 2022).", "limits": "There is no silicon channel, gate metal or fixed charge, and the layer was put at the interface by hand. The potentials have no explicit long-range electrostatics. PET-MAD's energies favour large dipoles more than r²SCAN's do, so it probably exaggerates differences between layers. The slab's free faces can set its gap. The melt's height is fixed by an assumed volume for each oxide, which the added thickness mostly repeats.", "note": "This is one small glass. Its step scatters from glass to glass by 0.6 to 1.2 V, depending on the layer, so only the mean of many is a prediction. A state's shares are as the DFT code divides it among the atoms, and another division would give other shares.", "zero_of_the_shifts": "The blank only adds HfO₂ to HfO₂, which should shift nothing, yet its vacuum step lies 0.26 ± 0.05 V from that of the stack with no layer, for an unknown cause. So the zero of these shifts is unsure by about that much, and those from the blank were mostly more negative than the measured ones. This layer's mean shift is negative from the blank and positive from the stack with no layer, so the calculation doesn't show which way it moves a threshold.", "threshold_shift_of_all_cells_V": {"mean": -0.148, "standard_error": 0.07, "cells": 128, "mean_from_the_stack_with_no_layer": 0.117}, "r2SCAN": {"vacuum_step_hafnia_less_silica_eV": -2.462, "slab_gap_eV": 2.636, "highest_filled_state_shares": {"O": 0.94, "Si": 0.02, "Hf": 0.0, "Be": 0.02, "Y": 0.01}, "lowest_empty_state_shares": {"O": 0.45, "Si": 0.0, "Hf": 0.53, "Be": 0.01, "Y": 0.01}, "threshold_shift_V": 0.844, "largest_force_left_eV_per_angstrom": 0.107, "dopants": {"Be": {"effective_coordination_number": 3.55, "oxygen_bond_angstrom": 1.614, "share_of_its_oxygens_on_Si": 0.33, "share_of_its_oxygens_on_Hf": 0.83}, "Y": {"effective_coordination_number": 4.53, "oxygen_bond_angstrom": 2.244, "share_of_its_oxygens_on_Si": 0.41, "share_of_its_oxygens_on_Hf": 0.65}}, "Si_O_Si_bridges": 42, "oxygens_on_one_Si": 12, "O_O_bonds": 0}, "structure_from_the_learned_potentials": {"cell_angstrom": [10.5, 10.5, 28.0], "elements": "O O O O Si O Si O O O O O Si O O Si Si Si O Si Si O O O Si O Si O O Si O O O Si O O O O O Si Si O O Si O O O O O Si Si O O O O O O Si Si O Si O O O Si Si O O Si O O Si O O Hf Hf O O O O O O O O O Hf Hf O Hf O Hf Hf Hf Hf O O Hf O Hf O O O O O O O O Hf Hf O Hf Hf Hf O O O Hf O O O O O O Hf O Hf O O O O O O Hf Hf O O O Hf O O O O Hf Hf O Be O O Y Y O O Be O Be O Y Y O O O Be", "tags": "101100001101111010111001000011101101111100010001011101000000111001010010112112121122211212111222212212111212222211222221211211111212212111122212111111111111111111", "positions_angstrom": [[1.717, 7.421, 11.963], [8.443, 6.073, 7.635], [7.342, 7.7, 11.123], [5.196, 5.047, 9.645], [9.724, 2.888, 8.117], [2.887, 0.908, 7.821], [4.263, 3.494, 6.789], [10.034, 6.24, 5.625], [0.936, 9.064, 9.882], [1.764, 9.967, 12.198], [4.219, 4.968, 6.122], [9.617, 6.615, 10.246], [3.443, 1.804, 9.084], [4.866, 7.571, 10.123], [3.372, 5.405, 12.681], [7.697, 0.242, 5.646], [0.928, 8.758, 11.474], [8.454, 5.959, 6.002], [7.96, 0.935, 11.568], [2.137, 5.895, 11.712], [4.476, 4.214, 12.689], [3.634, 6.554, 7.984], [2.22, 6.694, 5.819], [1.08, 0.119, 14.583], [1.938, 1.7, 6.735], [7.77, 4.581, 5.412], [6.352, 8.117, 5.906], [4.83, 7.526, 5.762], [7.712, 5.161, 9.97], [6.4, 4.488, 10.542], [9.42, 3.219, 11.553], [3.028, 2.708, 6.033], [8.921, 8.862, 8.833], [9.003, 5.596, 9.105], [8.655, 2.882, 6.929], [9.118, 1.961, 9.312], [6.202, 8.675, 15.361], [2.267, 2.119, 10.144], [4.671, 1.076, 9.77], [8.418, 2.199, 10.753], [7.491, 9.409, 8.289], [9.236, 10.458, 5.203], [0.541, 7.594, 7.72], [2.373, 10.18, 13.682], [6.641, 9.567, 5.174], [3.904, 3.24, 8.381], [10.012, 4.357, 8.751], [6.575, 9.65, 9.612], [6.643, 8.289, 7.489], [4.133, 6.273, 9.484], [0.165, 3.558, 12.494], [9.013, 10.07, 15.703], [7.672, 0.173, 7.28], [9.873, 8.574, 11.908], [0.144, 10.117, 7.488], [0.609, 8.67, 5.319], [5.844, 3.1, 6.618], [0.024, 8.908, 8.568], [0.727, 7.261, 6.12], [7.322, 1.73, 5.094], [8.852, 7.317, 11.582], [0.842, 4.959, 12.033], [2.757, 5.813, 10.231], [1.306, 0.767, 5.562], [0.179, 10.134, 5.857], [6.022, 8.561, 10.731], [0.671, 2.4, 7.535], [8.611, 6.552, 12.995], [3.73, 6.478, 6.386], [7.495, 7.1, 5.36], [6.881, 2.921, 10.541], [7.357, 3.101, 6.0], [4.636, 5.251, 19.25], [10.289, 4.189, 16.95], [7.468, 7.095, 22.478], [5.757, 3.719, 18.727], [5.922, 4.752, 12.122], [8.616, 1.846, 22.906], [7.33, 9.877, 17.946], [8.942, 3.597, 21.093], [2.808, 2.44, 16.254], [2.218, 4.927, 17.689], [3.365, 5.342, 22.903], [0.968, 3.593, 20.9], [0.929, 8.845, 22.858], [8.834, 5.553, 17.83], [4.668, 1.945, 15.352], [8.617, 8.844, 22.906], [3.794, 4.863, 15.867], [6.216, 3.598, 20.893], [9.267, 0.287, 17.953], [1.43, 2.271, 14.778], [0.965, 5.652, 16.183], [7.468, 3.596, 22.479], [3.371, 8.849, 22.902], [6.175, 8.847, 22.847], [4.807, 8.848, 21.373], [10.482, 5.597, 19.236], [10.059, 8.846, 21.384], [3.37, 1.846, 22.902], [5.136, 6.25, 15.316], [3.687, 3.596, 21.085], [5.116, 3.559, 16.778], [0.476, 9.703, 17.157], [10.09, 1.658, 19.121], [3.692, 7.096, 21.093], [4.604, 3.788, 14.276], [4.807, 1.848, 21.372], [7.471, 0.094, 22.479], [0.926, 1.847, 22.861], [10.059, 1.847, 21.385], [2.221, 3.594, 22.483], [4.371, 0.066, 18.476], [9.429, 8.864, 19.068], [8.94, 7.099, 21.088], [6.171, 5.346, 22.85], [2.221, 7.096, 22.483], [6.218, 7.094, 20.891], [0.97, 7.098, 20.899], [1.934, 4.393, 14.935], [3.691, 0.098, 21.086], [7.412, 6.946, 18.034], [2.716, 6.686, 15.946], [2.226, 0.095, 22.484], [10.162, 3.34, 14.057], [1.936, 6.3, 19.234], [6.431, 1.387, 14.558], [7.65, 4.095, 18.391], [4.903, 1.913, 19.213], [0.923, 5.35, 22.851], [1.589, 7.98, 18.463], [8.613, 5.348, 22.902], [4.804, 5.345, 21.375], [4.188, 8.12, 15.617], [6.175, 1.848, 22.846], [5.175, 0.587, 16.706], [5.168, 8.873, 19.279], [7.075, 10.464, 15.884], [3.224, 8.918, 14.149], [8.944, 0.096, 21.093], [0.969, 0.095, 20.903], [6.218, 0.095, 20.893], [7.248, 8.378, 19.224], [10.055, 5.349, 21.378], [7.949, 1.558, 16.997], [2.604, 2.425, 11.532], [0.14, 1.67, 16.305], [2.434, 0.496, 18.435], [8.74, 3.099, 15.772], [7.265, 6.732, 14.662], [3.444, 9.156, 17.117], [10.161, 7.032, 16.889], [0.035, 8.277, 17.871], [3.277, 1.058, 14.006], [1.994, 9.56, 17.761], [5.474, 9.404, 11.963], [5.764, 0.988, 11.51], [1.351, 2.498, 18.147], [4.085, 2.845, 11.945], [8.136, 5.228, 15.874], [1.451, 2.523, 12.632], [0.055, 10.372, 15.739]]}, "structure_after_r2SCAN": {"cell_angstrom": [10.5, 10.5, 28.0], "elements": "O O O O Si O Si O O O O O Si O O Si Si Si O Si Si O O O Si O Si O O Si O O O Si O O O O O Si Si O O Si O O O O O Si Si O O O O O O Si Si O Si O O O Si Si O O Si O O Si O O Hf Hf O O O O O O O O O Hf Hf O Hf O Hf Hf Hf Hf O O Hf O Hf O O O O O O O O Hf Hf O Hf Hf Hf O O O Hf O O O O O O Hf O Hf O O O O O O Hf Hf O O O Hf O O O O Hf Hf O Be O O Y Y O O Be O Be O Y Y O O O Be", "tags": "101100001101111010111001000011101101111100010001011101000000111001010010112112121122211212111222212212111212222211222221211211111212212111122212111111111111111111", "positions_angstrom": [[1.701, 7.437, 11.991], [8.443, 6.073, 7.635], [7.351, 7.715, 11.144], [5.187, 5.058, 9.654], [9.724, 2.888, 8.117], [2.887, 0.908, 7.821], [4.263, 3.494, 6.789], [10.034, 6.24, 5.625], [0.953, 9.05, 9.865], [1.786, 9.983, 12.124], [4.219, 4.968, 6.122], [9.635, 6.632, 10.22], [3.439, 1.806, 9.072], [4.877, 7.582, 10.132], [3.41, 5.466, 12.66], [7.697, 0.242, 5.646], [0.93, 8.768, 11.451], [8.454, 5.959, 6.002], [7.977, 0.976, 11.587], [2.154, 5.928, 11.699], [4.49, 4.251, 12.642], [3.634, 6.554, 7.984], [2.22, 6.694, 5.819], [1.164, 0.094, 14.517], [1.938, 1.7, 6.735], [7.77, 4.581, 5.412], [6.352, 8.117, 5.906], [4.83, 7.526, 5.762], [7.719, 5.191, 9.961], [6.412, 4.514, 10.53], [9.415, 3.272, 11.511], [3.028, 2.708, 6.033], [8.921, 8.866, 8.844], [9.014, 5.603, 9.092], [8.655, 2.882, 6.929], [9.114, 1.96, 9.306], [6.228, 8.611, 15.232], [2.245, 2.123, 10.102], [4.653, 1.077, 9.785], [8.418, 2.223, 10.74], [7.491, 9.409, 8.289], [9.236, 10.458, 5.203], [0.541, 7.594, 7.72], [2.438, 10.178, 13.585], [6.641, 9.567, 5.174], [3.904, 3.24, 8.381], [10.012, 4.357, 8.751], [6.584, 9.663, 9.616], [6.643, 8.289, 7.489], [4.139, 6.295, 9.479], [0.18, 3.571, 12.432], [9.045, 10.113, 15.602], [7.672, 0.173, 7.28], [9.875, 8.6, 11.888], [0.144, 10.117, 7.488], [0.609, 8.67, 5.319], [5.844, 3.1, 6.618], [0.024, 8.908, 8.568], [0.727, 7.261, 6.12], [7.322, 1.73, 5.094], [8.875, 7.329, 11.549], [0.873, 4.973, 12.011], [2.754, 5.857, 10.219], [1.306, 0.767, 5.562], [0.179, 10.134, 5.857], [6.032, 8.575, 10.731], [0.671, 2.4, 7.535], [8.677, 6.517, 12.938], [3.73, 6.478, 6.386], [7.495, 7.1, 5.36], [6.884, 2.946, 10.529], [7.357, 3.101, 6.0], [4.77, 5.081, 19.091], [10.365, 4.133, 16.791], [7.55, 6.941, 22.316], [5.884, 3.555, 18.577], [5.954, 4.792, 12.118], [8.698, 1.692, 22.744], [7.334, 9.745, 17.779], [9.024, 3.443, 20.931], [2.846, 2.424, 16.144], [2.258, 4.896, 17.494], [3.448, 5.188, 22.741], [1.05, 3.439, 20.738], [1.011, 8.691, 22.696], [8.906, 5.471, 17.66], [4.721, 1.913, 15.247], [8.699, 8.69, 22.744], [3.819, 4.803, 15.819], [6.298, 3.444, 20.731], [9.262, 0.189, 17.836], [1.469, 2.251, 14.668], [0.972, 5.602, 15.924], [7.55, 3.442, 22.317], [3.454, 8.695, 22.74], [6.257, 8.693, 22.685], [4.89, 8.694, 21.21], [10.544, 5.472, 19.079], [10.141, 8.692, 21.222], [3.453, 1.692, 22.74], [5.167, 6.19, 15.288], [3.769, 3.442, 20.923], [5.185, 3.468, 16.662], [0.497, 9.664, 17.032], [10.14, 1.547, 18.99], [3.774, 6.942, 20.931], [4.634, 3.767, 14.202], [4.889, 1.694, 21.21], [7.553, -0.06, 22.317], [1.009, 1.693, 22.698], [10.141, 1.693, 21.223], [2.303, 3.44, 22.321], [4.395, -0.047, 18.331], [9.447, 8.737, 18.907], [9.022, 6.945, 20.926], [6.253, 5.192, 22.688], [2.303, 6.942, 22.321], [6.3, 6.94, 20.729], [1.052, 6.944, 20.737], [2.014, 4.328, 14.779], [3.773, -0.056, 20.924], [7.447, 6.838, 17.842], [2.711, 6.642, 15.781], [2.308, -0.059, 22.322], [10.2, 3.345, 13.998], [1.949, 6.237, 19.03], [6.507, 1.408, 14.488], [7.768, 4.0, 18.247], [4.997, 1.765, 19.068], [1.005, 5.196, 22.689], [1.594, 7.942, 18.333], [8.695, 5.194, 22.74], [4.887, 5.191, 21.212], [4.211, 8.052, 15.492], [6.257, 1.694, 22.684], [5.176, 0.493, 16.558], [5.202, 8.731, 19.118], [7.087, 10.397, 15.755], [3.291, 8.913, 14.038], [9.026, -0.058, 20.931], [1.052, -0.059, 20.741], [6.301, -0.059, 20.731], [7.276, 8.25, 19.046], [10.137, 5.195, 21.216], [7.922, 1.487, 16.97], [2.614, 2.455, 11.47], [0.154, 1.626, 16.177], [2.477, 0.448, 18.282], [8.741, 2.985, 15.67], [7.275, 6.646, 14.556], [3.454, 9.067, 16.993], [10.21, 6.971, 16.738], [0.07, 8.22, 17.706], [3.34, 1.059, 13.864], [2.007, 9.535, 17.619], [5.486, 9.429, 11.959], [5.775, 1.002, 11.501], [1.352, 2.474, 18.004], [4.077, 2.921, 11.854], [8.212, 5.136, 15.722], [1.451, 2.52, 12.546], [0.097, 10.418, 15.646]]}, "run_times": ["melt and quench of 2 cells with the learned potential PET-MAD, 64 runs (162 atoms): 2,547 to 5,842 s each on 4 vCPUs (AMD EPYC, Intel Xeon).", "r²SCAN relaxation, 128 runs (162 atoms): 96 to 943 s each on 16 vCPUs (AMD EPYC, Intel Xeon).", "HSE06 single point, 4 runs (162 atoms): 410 to 901 s each on 16 vCPUs (AMD EPYC, Intel Xeon)."]}